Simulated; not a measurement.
{"formula": "CaZnCo2F8", "space_group": "Cmmm", "property": "shifts of the vibrations at Γ with pressure", "method": {"name": "harmonic modes at Γ, from force constants by displacements in r²SCAN+U, in cells with 2% less and more volume, with the shape and atoms relaxed, in the same magnetic order", "program": "The DFT code, with our own scripts for the modes and their slopes", "known_error": "We haven't tested a magnet's slopes against measurement, but in 14 insulators without moments, half of 62 measured slopes, all under 10 cm⁻¹ per GPa, were met within 0.4."}, "notes": ["A Grüneisen parameter is −d ln ν/d ln V, and a slope is that times the frequency over the bulk modulus, both at zero pressure and 0 K.", "Under 50 cm⁻¹ neither a Grüneisen parameter nor a slope counts as a value, since a small error in the forces can change them much.", "In our tests, two codes' Grüneisen parameters differed by up to 0.15 for lines above 170 cm⁻¹, and mostly by up to 0.4 for those from 90 to 150, and none under 90 was compared. For a line near 90 cm⁻¹ that pressure softens fast, they were −5.9 and −4.4.", "Polar modes are taken at their transverse frequencies.", "The magnetic order lowers the symmetry, and so splits some lines. Their means are given.", "The remaining notes are on the crystal's structure and ground state.", "In our tests on five chlorides and bromides, the gap in r²SCAN with a U was up to 1.5 eV too narrow. We have tested no fluoride, whose gap may be several eV too narrow.", "r²SCAN+U can choose the wrong magnetic order, or give one to a crystal that really has none."], "caution": "Some of these results are doubtful; see the notes after them.", "structure": {"cell": {"a": 6.764, "b": 6.857, "c": 6.523}, "sites": [["Ca", "2a", 0, 0, 0], ["Zn", "2d", 0, 0, 0.5], ["Co", "4l", 0, 0.5, 0.2588], ["F", "4i", 0, 0.3212, 0], ["F", "4j", 0, 0.3027, 0.5], ["F", "8o", 0.2025, 0, 0.2707]], "relaxed_in": "r²SCAN+U (U = 2.3 eV on Co)", "starting_structure": "a calculated one from the Alexandria database"}, "values": {"highest_mode_slope_cm-1_per_GPa": 8.1, "highest_mode_gruneisen_parameter": 1.63, "least_gruneisen_parameter_of_modes_from_50_cm-1": -7.7, "modes": [{"frequency_cm-1": 38, "symmetry": "B1g", "allowed_in": "Raman", "gruneisen_parameter": null, "slope_cm-1_per_GPa": null, "kinetic_energy_and_motion": "F 100%"}, {"frequency_cm-1": 83, "symmetry": "B3u", "allowed_in": "infrared", "gruneisen_parameter": -7.7, "slope_cm-1_per_GPa": -6.3, "kinetic_energy_and_motion": "Ca 43%, F 41%, Zn 16%"}, {"frequency_cm-1": 135, "symmetry": "B3g", "allowed_in": "Raman", "gruneisen_parameter": -1.3, "slope_cm-1_per_GPa": -1.8, "kinetic_energy_and_motion": "Co 78%, F 22%"}, {"frequency_cm-1": 140, "symmetry": "B1u", "allowed_in": "infrared", "gruneisen_parameter": -0.2, "slope_cm-1_per_GPa": -0.2, "kinetic_energy_and_motion": "Co 34%, Zn 27%, F 24%"}, {"frequency_cm-1": 140, "symmetry": "B2u", "allowed_in": "infrared", "gruneisen_parameter": -0.8, "slope_cm-1_per_GPa": -1.0, "kinetic_energy_and_motion": "F 53%, Ca 23%"}, {"frequency_cm-1": 150, "symmetry": "B3g", "allowed_in": "Raman", "gruneisen_parameter": -0.7, "slope_cm-1_per_GPa": -1.0, "kinetic_energy_and_motion": "F 87%"}, {"frequency_cm-1": 151, "symmetry": "B1g", "allowed_in": "Raman", "gruneisen_parameter": -0.3, "slope_cm-1_per_GPa": -0.5, "kinetic_energy_and_motion": "F 100%"}, {"frequency_cm-1": 153, "symmetry": "Au", "allowed_in": "neither Raman nor infrared", "gruneisen_parameter": -0.8, "slope_cm-1_per_GPa": -1.3, "kinetic_energy_and_motion": "F 100%"}, {"frequency_cm-1": 155, "symmetry": "B3u", "allowed_in": "infrared", "gruneisen_parameter": -0.4, "slope_cm-1_per_GPa": -0.6, "kinetic_energy_and_motion": "F 63%, Zn 35%"}, {"frequency_cm-1": 155, "symmetry": "B2u", "allowed_in": "infrared", "gruneisen_parameter": 1.0, "slope_cm-1_per_GPa": 1.5, "kinetic_energy_and_motion": "Zn 52%, F 39%"}, {"frequency_cm-1": 184, "symmetry": "B2g", "allowed_in": "Raman", "gruneisen_parameter": 0.8, "slope_cm-1_per_GPa": 1.5, "kinetic_energy_and_motion": "Co 77%, F 23%"}, {"frequency_cm-1": 194, "symmetry": "B3u", "allowed_in": "infrared", "gruneisen_parameter": -0.35, "slope_cm-1_per_GPa": -0.7, "kinetic_energy_and_motion": "F 82%"}, {"frequency_cm-1": 230, "symmetry": "B3g", "allowed_in": "Raman", "gruneisen_parameter": 2.36, "slope_cm-1_per_GPa": 5.4, "kinetic_energy_and_motion": "F 99%; stretches Co–F"}, {"frequency_cm-1": 238, "symmetry": "B1g", "allowed_in": "Raman", "gruneisen_parameter": 0.28, "slope_cm-1_per_GPa": 0.7, "kinetic_energy_and_motion": "F 100%"}, {"frequency_cm-1": 242, "symmetry": "B2u", "allowed_in": "infrared", "gruneisen_parameter": 1.94, "slope_cm-1_per_GPa": 4.7, "kinetic_energy_and_motion": "Co 39%, Ca 25%, Zn 19%"}, {"frequency_cm-1": 267, "symmetry": "Ag", "allowed_in": "Raman", "gruneisen_parameter": 1.1, "slope_cm-1_per_GPa": 2.9, "kinetic_energy_and_motion": "Co 87%"}, {"frequency_cm-1": 275, "symmetry": "B2g", "allowed_in": "Raman", "gruneisen_parameter": 1.96, "slope_cm-1_per_GPa": 5.3, "kinetic_energy_and_motion": "F 97%"}, {"frequency_cm-1": 276, "symmetry": "B1u", "allowed_in": "infrared", "gruneisen_parameter": 0.93, "slope_cm-1_per_GPa": 2.6, "kinetic_energy_and_motion": "Zn 45%, Ca 30%, F 24%"}, {"frequency_cm-1": 281, "symmetry": "B3u", "allowed_in": "infrared", "gruneisen_parameter": 0.98, "slope_cm-1_per_GPa": 2.7, "kinetic_energy_and_motion": "Co 53%, Zn 21%"}, {"frequency_cm-1": 306, "symmetry": "B3g", "allowed_in": "Raman", "gruneisen_parameter": 1.78, "slope_cm-1_per_GPa": 5.4, "kinetic_energy_and_motion": "F 92%; stretches Co–F"}, {"frequency_cm-1": 323, "symmetry": "Ag", "allowed_in": "Raman", "gruneisen_parameter": 2.44, "slope_cm-1_per_GPa": 7.8, "kinetic_energy_and_motion": "F 100%; stretches Zn–F and Co–F"}, {"frequency_cm-1": 325, "symmetry": "B1u", "allowed_in": "infrared", "gruneisen_parameter": 1.91, "slope_cm-1_per_GPa": 6.2, "kinetic_energy_and_motion": "F 65%, Co 27%; stretches Co–F"}, {"frequency_cm-1": 337, "symmetry": "B2u", "allowed_in": "infrared", "gruneisen_parameter": 2.71, "slope_cm-1_per_GPa": 9.1, "kinetic_energy_and_motion": "F 81%; stretches Co–F and Zn–F"}, {"frequency_cm-1": 350, "symmetry": "B1u", "allowed_in": "infrared", "gruneisen_parameter": 1.39, "slope_cm-1_per_GPa": 4.8, "kinetic_energy_and_motion": "F 92%; stretches Co–F"}, {"frequency_cm-1": 353, "symmetry": "B3u", "allowed_in": "infrared", "gruneisen_parameter": 1.62, "slope_cm-1_per_GPa": 5.7, "kinetic_energy_and_motion": "F 80%; stretches Zn–F"}, {"frequency_cm-1": 367, "symmetry": "B1u", "allowed_in": "infrared", "gruneisen_parameter": 1.83, "slope_cm-1_per_GPa": 6.7, "kinetic_energy_and_motion": "F 72%, Ca 22%; stretches Zn–F and Co–F"}, {"frequency_cm-1": 388, "symmetry": "B2u", "allowed_in": "infrared", "gruneisen_parameter": 2.84, "slope_cm-1_per_GPa": 10.9, "kinetic_energy_and_motion": "F 69%, Ca 28%"}, {"frequency_cm-1": 391, "symmetry": "B2g", "allowed_in": "Raman", "gruneisen_parameter": 2.78, "slope_cm-1_per_GPa": 10.8, "kinetic_energy_and_motion": "F 80%, Co 20%; stretches Co–F"}, {"frequency_cm-1": 396, "symmetry": "Ag", "allowed_in": "Raman", "gruneisen_parameter": 1.27, "slope_cm-1_per_GPa": 5.0, "kinetic_energy_and_motion": "F 93%"}, {"frequency_cm-1": 405, "symmetry": "B3u", "allowed_in": "infrared", "gruneisen_parameter": 2.51, "slope_cm-1_per_GPa": 10.1, "kinetic_energy_and_motion": "F 81%; stretches Co–F"}, {"frequency_cm-1": 463, "symmetry": "Ag", "allowed_in": "Raman", "gruneisen_parameter": 1.84, "slope_cm-1_per_GPa": 8.5, "kinetic_energy_and_motion": "F 93%; stretches Co–F"}, {"frequency_cm-1": 467, "symmetry": "B1u", "allowed_in": "infrared", "gruneisen_parameter": 1.63, "slope_cm-1_per_GPa": 7.6, "kinetic_energy_and_motion": "F 83%; stretches Co–F"}, {"frequency_cm-1": 502, "symmetry": "Ag", "allowed_in": "Raman", "gruneisen_parameter": 1.63, "slope_cm-1_per_GPa": 8.1, "kinetic_energy_and_motion": "F 100%; stretches Co–F"}], "bulk_modulus_GPa": 101, "percent_change_of_axes_for_1_percent_of_volume": {"a": 0.37, "b": 0.44, "c": 0.19}}, "ground_state": {"method": "r²SCAN+U", "program": "dft", "energy_above_hull_meV_per_atom": 37, "magnetic_order": "antiferromagnetic"}, "notes_on_the_results": {"notes": ["The line at 38 cm⁻¹ would turn imaginary within the range of volume, so its slope holds only close to the relaxed crystal.", "A separate calculation of its harmonic spectrum, by frozen waves, found no imaginary mode at its own wavevectors."]}, "run_times": {"this_property": ["r²SCAN+U relaxation in a fixed cell, 7 runs (24 atoms, 120 k-points, spin-polarised): from 25 s (1 step) to 1.7 min (3 steps) on 16 vCPUs (AMD EPYC), summing to 7.0 min.", "r²SCAN+U finite-difference Γ-point phonons with their ground state, 3 runs (24 atoms, 32 k-points, spin-polarised): 8.0 to 9.7 min each on 16 vCPUs (Intel Xeon), summing to 26 min.", "Together these used 8.8 vCPU-hours."]}}